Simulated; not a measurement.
{"formula": "Sr3Fe2ScO9", "space_group": "P-3m1", "property": "band gap", "method": {"name": "HSE06, without phonons or spin–orbit coupling", "program": "dft", "known_error": "In our tests HSE06 and r²SCAN disagreed on which magnets are half-metals, as on Co₂MnSi and Co₂FeSi, and we have no test of one spin's gap against measurement."}, "notes": ["HSE06 exaggerates a metal's splitting of the spins, and can make a half-metal of one that really has no such gap, or no moments.", "The calculation keeps the crystal's symmetry, so it could miss a gap that needs orbitals or charges to order, or atoms to pair.", "The remaining notes are on the crystal's structure and ground state.", "r²SCAN+U can choose the wrong magnetic order, or give one to a crystal that really has none."], "caution": "The crystal's structure or ground state is in some doubt; see the notes after the results.", "structure": {"cell": {"a": 5.511, "c": 6.757}, "sites": [["Sr", "1a", 0, 0, 0], ["Sr", "2d", "1/3", "2/3", 0.3266], ["Fe", "2d", "1/3", "2/3", 0.8346], ["Sc", "1b", 0, 0, 0.5], ["O", "3e", 0.5, 0, 0], ["O", "6i", 0.1734, 0.8266, 0.678]], "relaxed_in": "r²SCAN+U (U = 2.5 eV on Fe)", "starting_structure": "a calculated one from the Alexandria database"}, "values": {"band_gap_eV": 0.0, "gap_of_one_spin_eV": 2.28, "sizes_of_the_largest_moments_within_atomic_spheres_μB": {"Fe": 3.19}}, "ground_state": {"method": "r²SCAN+U", "program": "dft", "energy_above_hull_meV_per_atom": 25, "band_gap_eV": 0.0, "magnetic_order": "ferromagnetic"}, "notes_on_the_results": {"notes": ["It is a half-metal in HSE06: the minority spin has a gap of 2.28 eV, with the Fermi level about 0.6 eV above the gap's lower edge.", "In r²SCAN+U it isn't a half-metal.", "The remaining notes are on the crystal's structure and ground state.", "The Fe ions lie on a symmetry axis and, by a rough count from the net moment, may have their d level partly filled, and no run started from a Jahn–Teller distortion that alternates from ion to ion. So r²SCAN+U could have missed a gap that needs such a distortion, or an order of the orbitals or charges.", "The crystal comes out as a metal with its U, which suits insulators: a U favours moments, and an order of charges or orbitals that would open a gap can be missed."]}, "run_times": {"this_property": ["HSE06 single point with band energies, 2 runs (15 atoms, 100 k-points, bands at 5 k-points, spin-polarised): 67 to 95 s each on 16 vCPUs (AMD EPYC).", "PBEsol+U single point, 6 runs (15 atoms, 18 k-points, spin-polarised): 6 to 13 s each on 4 vCPUs (AMD EPYC), summing to 61 s.", "PBEsol+U search for the lowest filling of the orbitals (15 atoms, 18 k-points, spin-polarised, light settings): 57 s on 4 vCPUs (AMD EPYC).", "Together these used 51 vCPU-minutes."]}}